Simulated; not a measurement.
{"formula": "Mn2(SO3)(OH)2", "space_group": "Pnma", "property": "magnetic ordering temperature, exchange couplings and magnons", "method": {"name": "r²SCAN+U (U = 1.7 eV on Mn) fit to collinear orders' energies, with a classical Monte Carlo", "program": "The DFT code and UppASD 6.0.2", "known_error": "On oxides and fluorides with a U it was mostly too low, and came within a quarter of the measured ordering temperature for 7 of 9 in our first test but only 1 of 11 in a second, where it gave 0.1 to 2 times the measured one, and it was far too high for a ferromagnetic iodide."}, "notes": ["The couplings are from the energies of collinear orders, with the relaxed crystal held. 23 runs were made, in cells of up to 80 atoms. The k-meshes have 12 to 24 points.", "The magnons are from linear spin-wave theory without anisotropy.", "The Curie–Weiss temperature is much rougher than an ordering temperature, and can have the wrong sign where couplings compete.", "A coupling's neighbours are the number of such pairs that an atom of its first site has, on average.", "With the same couplings, quantum spins S would have mean-field and Curie–Weiss temperatures (S + 1)/S times as large as these classical ones.", "With a U the couplings and magnons may still be too strong. Classical spins order too low, which can hide that in the temperature.", "The remaining notes are on the crystal's structure and ground state.", "In our tests on oxides of divalent Mn or Ni, the gap in r²SCAN with a U was mostly too narrow, by up to 1.8 eV.", "r²SCAN+U can choose the wrong magnetic order, or give one to a crystal that really has none."], "values": {"neel_temperature_K": 42, "mean_field_temperature_K": 63, "curie_weiss_temperature_K": -55, "model_keeps_the_order": true, "magnon_bandwidth_meV": 7.3, "fastest_magnon_speed_km_per_s": 2.1, "slowest_magnon_speed_km_per_s": 1.7, "mean_spins_with_what_they_induce_μB": {"Mn": 5.0}, "chief_couplings": [{"pair": "Mn–Mn", "distance_Å": 3.29, "neighbours": 1, "spins": "parallel", "J_meV": 1.71}, {"pair": "Mn–Mn", "distance_Å": 3.56, "neighbours": 1, "spins": "parallel", "J_meV": -0.22}, {"pair": "Mn–Mn", "distance_Å": 3.69, "neighbours": 2, "spins": "opposed", "J_meV": -2.33}, {"pair": "Mn–Mn", "distance_Å": 3.84, "neighbours": 2, "spins": "opposed", "J_meV": -4.01}, {"pair": "Mn–Mn", "distance_Å": 3.97, "neighbours": 1, "spins": "opposed", "J_meV": -2.17}, {"pair": "Mn–Mn", "distance_Å": 5.42, "neighbours": 2, "spins": "parallel", "J_meV": -0.12}, {"pair": "Mn–Mn", "distance_Å": 6.16, "neighbours": 2, "spins": "opposed", "J_meV": 0.09}, {"pair": "Mn–Mn", "distance_Å": 6.33, "neighbours": 2, "spins": "parallel", "J_meV": -0.06}, {"pair": "Mn–Mn", "distance_Å": 6.38, "neighbours": 1, "spins": "opposed", "J_meV": -0.5}, {"pair": "Mn–Mn", "distance_Å": 6.68, "neighbours": 2, "spins": "opposed", "J_meV": -0.04}]}, "structure": {"cell": {"a": 7.38, "b": 10.351, "c": 5.729}, "sites": [["Mn", "8d", 0.0972, 0.0583, 0.2362], ["H", "8d", 0.1741, 0.6484, 1.0164], ["S", "4c", 0.3389, 0.25, 0.8933], ["O", "4c", 0.1868, 0.25, 0.079], ["O", "8d", 0.044, 0.6319, 0.4485], ["O", "8d", 0.1609, 0.5652, 0.9418]], "relaxed_in": "r²SCAN+U (U = 1.7 eV on Mn)", "starting_structure": "a measured one from the Crystallography Open Database"}, "ground_state": {"method": "r²SCAN+U", "program": "dft", "energy_above_hull_meV_per_atom": 52, "magnetic_order": "antiferromagnetic"}, "notes_on_the_results": {"notes": ["They are fitted to E = −Σ J e·e over pairs of unit vectors, so a positive J favours parallel spins. There are 16 couplings, out to 6.8 Å, which take in those of longer bonds. Of the couplings, 6 are too small to tell from none, and taken as none. The fit misses the energies by 0.04 meV per spin, where those energies span 15 meV per spin.", "All of one atom's couplings add up to: Mn +16.4 meV. In such a sum each counts as positive where it favours this order. In the model, parallel spins lie 15 meV per spin above this order, with the structure held.", "In the model this order is stable against every small turn, so no spiral, canting or other order lies lower."]}, "run_times": {"this_property": ["r²SCAN+U single point, 23 runs (spin-polarised): from 12 s (40 atoms, 24 k-points) to 25 s (80 atoms, 12 k-points) on 16 vCPUs (AMD EPYC), summing to 7.2 min.", "UppASD, classical Heisenberg Monte Carlo temperature scan with the model's ground state and spin waves (8 spins and 64 couplings per cell, supercells of some thousands of spins): 21 s on 16 vCPUs (AMD EPYC).", "Together these used 2.0 vCPU-hours."]}}